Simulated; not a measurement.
{"material": "amorphous Si₀.₉Hf₀.₁O₂ on monolayer WS₂", "family": "amorphous insulators on monolayer channels", "design": {"channel": "WS2", "host": "Si", "guest": "Hf", "share": 0.1, "nitrogen": 0}, "what": "one periodic stack of amorphous Si₀.₉Hf₀.₁O₂ and monolayer WS₂, with two interfaces", "formula": "Hf4W12H8O86S24Si37", "method": "A stack is periodic, with one perfect trigonal prismatic sheet of 12 formula units between the two faces of a film of the insulator. The film was melted and quenched alone by the learned potential PET-MAD, with every mass set to 25 u, and four hydrogens on each face, which extra anions balance (two H₂O in an oxide). Restraints kept it within 21 Å, the anions apart, and each hydrogen on an anion near its face. That potential, with D3's dispersion, laid the sheet on the film and set the stack's height. Then r²SCAN+rVV10 relaxed its atoms for up to about eight steps at Γ, and r²SCAN at one other k-point lined up the sheet and the film's middle by the potentials at their atoms. The insulator's edges are medians over 6 cells of the glass alone, which PET-MAD quenched and r²SCAN relaxed. They are from PBE0 with 1/ε∞ of exact exchange, in one snapshot of PET-MAD's zero-point and 300 K vibrations. The sheet is cut from the 2H crystal, as r²SCAN+rVV10 relaxes that. Its edges are the free sheet's in HSE06, each moved as spin–orbit coupling moves r²SCAN's. The code is our DFT code, but for the crystal, the spin–orbit shifts and the glass's ε∞, which are VASP's.", "check_against_measurements": {"summary": "This method failed its check, against 20 barriers for holes by photoemission on MoS₂ and WS₂ of one or more layers. A change of insulator was 1.31 eV off (root mean square), where 0.5 was allowed and predicting no change gives 1.28. The values were 1.0 eV off, and the worst, one each of TiO₂ and ZnO, 2.5 eV. Three changes of channel on silica were 0.95 eV off, against 0.57. Six conduction edges by internal photoemission were from 0.4 eV too low to 1.4 eV too high. These figures are from before hydrogen was tethered to the anions in the melt. The channel's gap, which the barrier for electrons subtracts, is unchecked, as are the density, the permittivity and the bonds.", "properties": {}}, "caveats": ["The barriers rest on the dipoles of the film's faces, which the potential and the assumed amount of hydrogen set, and the standard errors leave that out. The potential feels no long-range field, and nothing keeps a film unpolarised. So a stack's barriers are for the film's middle, between faces whose own can differ by 2 eV. An insulator that is grown on a sheet may meet it quite differently, and its screening of the sheet's gap isn't included.", "A stack has a gap if r²SCAN gives it over 0.3 eV at its one k-point. The others are averaged in, and the mean is unsound if they are the majority.", "By our own rule, a cell is partly crystallised if its cations' strongest Bragg peak is over half a perfect crystal's. Glassy ones have 0.15 to 0.4 of it, and some lie between.", "The hybrid's gaps of these glasses can miss those of real films by about 2 eV either way. Silica's is 9.9 eV against a measured 8.9 (Afanas'ev and Stesmans, 2000).", "The quick quench leaves defects in some films, such as molecules of water, or silicon with under four anions."], "against_photoemission": "This very pair wasn't compared. In the check's SiO₂ on monolayer WS₂, the barrier for holes is 0.97 eV above one group's measured value. In the check's SiO₂ on multilayer WS₂, the insulator's conduction edge over the channel's valence edge is 0.59 eV above one group's measured value, and the barrier for holes is 0.85 eV above one group's measured value. This design may miss by another amount.", "this_stack": {"electron_barrier_ev": 2.432, "hole_barrier_ev": 4.609, "r2scan_gap_at_one_k_point_ev": 2.497}, "mean_of_all_stacks": {"electron_barrier_ev": 2.865, "hole_barrier_ev": 4.177, "percent_with_a_gap": 87.5}, "partly_crystallised": false, "strongest_bragg_peak_of_the_cations": 0.222, "closest_pair_across_without_hydrogen": {"atoms": "S–O", "angstrom": 3.14}, "hydrogens_on_no_anion": 0, "oxygens_with_two_or_more_hydrogens": 2, "silicons_with_under_four_anions": 0, "quench_ps": 13.8, "structure_from_learned_potential": {"lattice_angstrom": [[10.97, 0.0, 0.0], [-5.485, 9.5, 0.0], [0.0, 0.0, 27.515]], "sites_fractional": [["W", 0.1618, 0.6731, 0.0566], ["S", 0.8297, 0.3415, 0.0003], ["S", 0.8291, 0.3408, 0.1138], ["W", 0.3287, 0.0084, 0.0566], ["S", 0.9954, 0.6743, 0.0002], ["S", 0.9966, 0.6751, 0.1137], ["W", 0.1625, 0.1741, 0.0572], ["S", 0.8285, 0.8406, 0.0003], ["S", 0.8293, 0.8415, 0.1139], ["W", 0.3292, 0.5072, 0.0574], ["S", 0.9962, 0.1744, 0.0002], ["S", 0.9959, 0.1745, 0.114], ["W", 0.4967, 0.8407, 0.0567], ["S", 0.1631, 0.507, 0.0002], ["S", 0.1627, 0.5081, 0.1139], ["W", 0.4956, 0.341, 0.0574], ["S", 0.1625, 0.0081, 0.9999], ["S", 0.1632, 0.0078, 0.1136], ["W", 0.6626, 0.6747, 0.0573], ["S", 0.3287, 0.3408, 0.0009], ["S", 0.3295, 0.3407, 0.1142], ["W", 0.8292, 0.0078, 0.0571], ["S", 0.4959, 0.6732, 0.0004], ["S", 0.4961, 0.675, 0.1139], ["W", 0.663, 0.1743, 0.0569], ["S", 0.3296, 0.841, 0.0], ["S", 0.3288, 0.8413, 0.1121], ["W", 0.8296, 0.5077, 0.0573], ["S", 0.4963, 0.1752, 0.0001], ["S", 0.4955, 0.1737, 0.1134], ["W", 0.9961, 0.8415, 0.0569], ["S", 0.6633, 0.5085, 0.001], ["S", 0.6623, 0.5078, 0.114], ["W", 0.9961, 0.341, 0.0571], ["S", 0.6627, 0.0074, 0.0001], ["S", 0.6619, 0.0074, 0.1138], ["O", 0.902, 0.5025, 0.4217], ["Si", 0.5137, 0.1697, 0.6858], ["O", 0.1641, 0.3111, 0.5776], ["O", 0.6474, 0.6564, 0.3996], ["O", 0.9211, 0.7924, 0.376], ["O", 0.3926, 0.8492, 0.2215], ["Si", 0.5279, 0.6817, 0.7287], ["O", 0.1153, 0.8573, 0.67], ["Si", 0.1857, 0.1003, 0.3816], ["Si", 0.3692, 0.7302, 0.2616], ["O", 0.9522, 0.5691, 0.5155], ["O", 0.9678, 0.3554, 0.5433], ["Si", 0.9494, 0.0641, 0.6483], ["O", 0.9814, 0.0233, 0.7727], ["Hf", 0.5275, 0.2511, 0.4901], ["O", 0.5551, 0.2109, 0.3289], ["Si", 0.5724, 0.9801, 0.7477], ["Si", 0.9509, 0.7886, 0.6529], ["O", 0.6982, 0.4447, 0.8482], ["Si", 0.2677, 0.6179, 0.4326], ["O", 0.3877, 0.6052, 0.2378], ["O", 0.09, 0.4478, 0.7356], ["O", 0.2129, 0.653, 0.2838], ["Si", 0.526, 0.3697, 0.8514], ["Si", 0.9493, 0.8648, 0.4284], ["O", 0.8085, 0.29, 0.3587], ["Si", 0.5844, 0.8148, 0.5336], ["O", 0.9064, 0.1181, 0.6978], ["O", 0.8763, 0.675, 0.7967], ["O", 0.6513, 0.6715, 0.7569], ["O", 0.4646, 0.2061, 0.737], ["O", 0.3192, 0.829, 0.6208], ["O", 0.1911, 0.4515, 0.8201], ["O", 0.3144, 0.4592, 0.3198], ["O", 0.9352, 0.7094, 0.6025], ["Si", 0.6316, 0.9293, 0.3229], ["O", 0.9794, 0.5355, 0.3289], ["O", 0.5453, 0.6631, 0.673], ["Si", 0.5414, 0.6434, 0.6145], ["Si", 0.8711, 0.9852, 0.5009], ["O", 0.374, 0.2888, 0.6129], ["O", 0.9377, 0.7418, 0.4653], ["O", 0.7236, 0.0129, 0.7693], ["Si", 0.0668, 0.5164, 0.5258], ["O", 0.3824, 0.6066, 0.5994], ["O", 0.1985, 0.6231, 0.3823], ["Si", 0.2238, 0.4916, 0.7016], ["O", 0.9463, 0.2351, 0.7905], ["O", 0.9072, 0.7639, 0.2883], ["O", 0.3368, 0.0913, 0.2221], ["O", 0.2267, 0.2628, 0.7743], ["Si", 0.7771, 0.6329, 0.7467], ["O", 0.6201, 0.7265, 0.8878], ["O", 0.2368, 0.6166, 0.6698], ["O", 0.4376, 0.0418, 0.4886], ["O", 0.3432, 0.5196, 0.4173], ["O", 0.3637, 0.5362, 0.7452], ["Si", 0.3205, 0.4032, 0.3728], ["Si", 0.4055, 0.1085, 0.7847], ["Si", 0.1382, 0.1005, 0.7969], ["O", 0.1285, 0.1109, 0.8554], ["O", 0.348, 0.3513, 0.2359], ["O", 0.5961, 0.2722, 0.4216], ["Si", 0.1387, 0.6566, 0.3333], ["Si", 0.4093, 0.4908, 0.269], ["Si", 0.2492, 0.9273, 0.6319], ["O", 0.7253, 0.858, 0.3256], ["O", 0.9354, 0.9077, 0.5329], ["O", 0.4513, 0.4505, 0.8229], ["O", 0.5904, 0.5293, 0.6051], ["Si", 0.6687, 0.1569, 0.3375], ["Si", 0.2291, 0.2788, 0.6251], ["O", 0.2009, 0.8061, 0.5063], ["O", 0.7299, 0.4643, 0.7542], ["O", 0.1606, 0.5324, 0.4779], ["O", 0.8511, 0.9257, 0.4457], ["O", 0.9439, 0.4671, 0.8118], ["O", 0.7179, 0.9597, 0.5155], ["O", 0.374, 0.778, 0.4489], ["O", 0.5867, 0.309, 0.5595], ["O", 0.8887, 0.8973, 0.65], ["O", 0.4607, 0.2109, 0.8318], ["O", 0.2421, 0.3814, 0.6705], ["O", 0.9817, 0.1512, 0.5072], ["Si", 0.4983, 0.2572, 0.3762], ["O", 0.4845, 0.3769, 0.9069], ["Si", 0.0029, 0.2339, 0.5576], ["O", 0.5496, 0.6779, 0.5014], ["O", 0.5944, 0.0814, 0.7012], ["O", 0.1913, 0.9572, 0.5826], ["O", 0.418, 0.3389, 0.4777], ["Hf", 0.5453, 0.543, 0.4538], ["Si", 0.0399, 0.4032, 0.7914], ["O", 0.4685, 0.0012, 0.7851], ["Si", 0.8633, 0.5676, 0.4668], ["Si", 0.3655, 0.874, 0.4943], ["O", 0.4749, 0.8104, 0.3054], ["O", 0.1515, 0.5979, 0.5744], ["Si", 0.0264, 0.8488, 0.3268], ["Si", 0.3095, 0.4204, 0.7955], ["O", 0.6993, 0.4997, 0.4793], ["Si", 0.5436, 0.3617, 0.6065], ["O", 0.6359, 0.7901, 0.5872], ["O", 0.7332, 0.4933, 0.3509], ["O", 0.1873, 0.2496, 0.3844], ["O", 0.6877, 0.0768, 0.2896], ["Hf", 0.7219, 0.67, 0.3307], ["Si", 0.2784, 0.6681, 0.6128], ["Hf", 0.041, 0.8079, 0.5423], ["O", 0.57, 0.5586, 0.2844], ["O", 0.4509, 0.8391, 0.5368], ["O", 0.5992, 0.314, 0.6549], ["Si", 0.8183, 0.5052, 0.806], ["O", 0.1061, 0.0199, 0.3315], ["O", 0.2338, 0.0295, 0.7853], ["O", 0.8527, 0.6846, 0.6961], ["O", 0.6163, 0.0135, 0.371], ["O", 0.1182, 0.1276, 0.6473], ["O", 0.1072, 0.9981, 0.4278], ["O", 0.9076, 0.1283, 0.602], ["O", 0.1488, 0.8096, 0.3361], ["Si", 0.8891, 0.0964, 0.7559], ["O", 0.5003, 0.8099, 0.7384], ["Si", 0.848, 0.4523, 0.3649], ["O", 0.341, 0.1234, 0.3834], ["O", 0.462, 0.3887, 0.3772], ["O", 0.3749, 0.0647, 0.6565], ["H", 0.3469, 0.8184, 0.1904], ["H", 0.2473, 0.0473, 0.2385], ["H", 0.378, 0.0338, 0.2305], ["H", 0.3783, 0.2822, 0.238], ["H", 0.5737, 0.6399, 0.9061], ["H", 0.0421, 0.098, 0.869], ["H", 0.5057, 0.3277, 0.9316], ["H", 0.6546, 0.7043, 0.8589]]}, "structure_after_r2scan": {"lattice_angstrom": [[10.97, 0.0, 0.0], [-5.485, 9.5, 0.0], [0.0, 0.0, 27.515]], "sites_fractional": [["W", 0.1478, 0.7486, 0.0673], ["S", 0.8151, 0.4157, 0.0106], ["S", 0.8153, 0.4157, 0.1247], ["W", 0.3141, 0.0823, 0.0674], ["S", 0.9811, 0.7488, 0.0104], ["S", 0.9818, 0.749, 0.1246], ["W", 0.1486, 0.2492, 0.0674], ["S", 0.8154, 0.9159, 0.0105], ["S", 0.8151, 0.9155, 0.1246], ["W", 0.3151, 0.5824, 0.067], ["S", 0.9816, 0.2489, 0.0105], ["S", 0.9819, 0.2489, 0.1246], ["W", 0.4818, 0.9159, 0.0674], ["S", 0.1478, 0.582, 0.0103], ["S", 0.1488, 0.5824, 0.1244], ["W", 0.4816, 0.4164, 0.0674], ["S", 0.1481, 0.0825, 0.0103], ["S", 0.1486, 0.0828, 0.1247], ["W", 0.6485, 0.7489, 0.0674], ["S", 0.315, 0.4156, 0.0101], ["S", 0.3149, 0.4166, 0.1242], ["W", 0.8149, 0.0823, 0.0676], ["S", 0.4821, 0.7495, 0.0102], ["S", 0.4818, 0.7491, 0.1241], ["W", 0.6492, 0.2487, 0.0677], ["S", 0.3147, 0.9156, 0.0103], ["S", 0.3142, 0.9161, 0.1238], ["W", 0.8148, 0.5823, 0.0677], ["S", 0.4823, 0.2487, 0.0112], ["S", 0.4817, 0.2492, 0.1243], ["W", 0.9821, 0.9159, 0.0675], ["S", 0.6486, 0.5825, 0.0104], ["S", 0.6478, 0.5822, 0.1248], ["W", 0.9817, 0.4156, 0.0675], ["S", 0.6487, 0.0823, 0.0104], ["S", 0.648, 0.0816, 0.1248], ["O", 0.9031, 0.4809, 0.4175], ["Si", 0.513, 0.1452, 0.6836], ["O", 0.1658, 0.288, 0.5754], ["O", 0.6559, 0.6331, 0.3972], ["O", 0.9259, 0.7683, 0.3721], ["O", 0.4073, 0.8434, 0.225], ["Si", 0.5278, 0.6598, 0.7257], ["O", 0.1146, 0.8301, 0.667], ["Si", 0.1891, 0.0781, 0.3769], ["Si", 0.3761, 0.7141, 0.2609], ["O", 0.9535, 0.5449, 0.5114], ["O", 0.9706, 0.3321, 0.5402], ["Si", 0.9499, 0.0389, 0.6454], ["O", 0.983, 0.0003, 0.7696], ["Hf", 0.5295, 0.2288, 0.4864], ["O", 0.5595, 0.1861, 0.3252], ["Si", 0.5725, 0.957, 0.746], ["Si", 0.9507, 0.7623, 0.6496], ["O", 0.6995, 0.4275, 0.8466], ["Si", 0.2686, 0.5946, 0.4287], ["O", 0.3983, 0.5938, 0.2352], ["O", 0.0915, 0.4258, 0.7328], ["O", 0.2162, 0.6302, 0.2803], ["Si", 0.527, 0.3522, 0.8507], ["Si", 0.9536, 0.8424, 0.4243], ["O", 0.8136, 0.2678, 0.3553], ["Si", 0.5869, 0.7909, 0.5297], ["O", 0.9055, 0.0922, 0.6946], ["O", 0.8768, 0.6529, 0.7931], ["O", 0.6523, 0.6479, 0.7518], ["O", 0.4656, 0.1845, 0.7346], ["O", 0.3216, 0.8055, 0.6179], ["O", 0.1904, 0.4294, 0.8174], ["O", 0.3169, 0.4384, 0.3158], ["O", 0.9362, 0.6847, 0.5987], ["Si", 0.634, 0.9039, 0.3223], ["O", 0.9799, 0.5153, 0.3245], ["O", 0.5399, 0.6415, 0.6696], ["Si", 0.5402, 0.6195, 0.6113], ["Si", 0.8757, 0.9626, 0.4973], ["O", 0.3743, 0.2633, 0.6103], ["O", 0.9394, 0.719, 0.4616], ["O", 0.7242, 0.9883, 0.7664], ["Si", 0.0683, 0.4927, 0.5222], ["O", 0.3818, 0.5824, 0.5949], ["O", 0.196, 0.5988, 0.3789], ["Si", 0.2247, 0.4679, 0.6988], ["O", 0.9459, 0.2127, 0.7864], ["O", 0.9089, 0.7402, 0.2842], ["O", 0.3482, 0.085, 0.2313], ["O", 0.2272, 0.2419, 0.7711], ["Si", 0.7769, 0.6081, 0.7432], ["O", 0.6721, 0.7444, 0.8609], ["O", 0.2352, 0.59, 0.6658], ["O", 0.4408, 0.0193, 0.4842], ["O", 0.3448, 0.4971, 0.4133], ["O", 0.3638, 0.5146, 0.7426], ["Si", 0.3227, 0.3813, 0.3686], ["Si", 0.409, 0.0904, 0.7833], ["Si", 0.1396, 0.0805, 0.7941], ["O", 0.1278, 0.0953, 0.8523], ["O", 0.3498, 0.3366, 0.2307], ["O", 0.5982, 0.2502, 0.4178], ["Si", 0.1403, 0.6343, 0.3293], ["Si", 0.4124, 0.4728, 0.265], ["Si", 0.2495, 0.9019, 0.6295], ["O", 0.7303, 0.8351, 0.3243], ["O", 0.9386, 0.8842, 0.5294], ["O", 0.4503, 0.429, 0.8206], ["O", 0.5894, 0.5049, 0.6033], ["Si", 0.6731, 0.1327, 0.3354], ["Si", 0.2302, 0.2544, 0.623], ["O", 0.204, 0.7849, 0.5025], ["O", 0.7288, 0.44, 0.752], ["O", 0.1628, 0.5092, 0.4744], ["O", 0.8584, 0.9068, 0.4416], ["O", 0.9428, 0.444, 0.8088], ["O", 0.7218, 0.9352, 0.5118], ["O", 0.3756, 0.7547, 0.4447], ["O", 0.5873, 0.2868, 0.5561], ["O", 0.8894, 0.872, 0.647], ["O", 0.4652, 0.1939, 0.8299], ["O", 0.2451, 0.3577, 0.6684], ["O", 0.9863, 0.1285, 0.5044], ["Si", 0.5034, 0.2373, 0.3717], ["O", 0.4819, 0.3572, 0.9056], ["Si", 0.0055, 0.2104, 0.5548], ["O", 0.5517, 0.6537, 0.4977], ["O", 0.5939, 0.0575, 0.6992], ["O", 0.1916, 0.9316, 0.58], ["O", 0.4188, 0.3138, 0.4736], ["Hf", 0.546, 0.5189, 0.4498], ["Si", 0.0399, 0.3808, 0.7886], ["O", 0.4714, 0.982, 0.7836], ["Si", 0.8644, 0.5451, 0.4629], ["Si", 0.3684, 0.8516, 0.4902], ["O", 0.4759, 0.7819, 0.3075], ["O", 0.1519, 0.5771, 0.5705], ["Si", 0.0287, 0.8259, 0.3225], ["Si", 0.3094, 0.3989, 0.7933], ["O", 0.7007, 0.4759, 0.476], ["Si", 0.5438, 0.3372, 0.6037], ["O", 0.636, 0.7655, 0.5836], ["O", 0.7315, 0.4656, 0.3465], ["O", 0.19, 0.2272, 0.38], ["O", 0.6891, 0.0493, 0.2881], ["Hf", 0.7246, 0.6461, 0.3274], ["Si", 0.2786, 0.644, 0.6093], ["Hf", 0.0432, 0.7836, 0.5388], ["O", 0.5722, 0.5362, 0.2815], ["O", 0.4541, 0.8168, 0.5326], ["O", 0.5989, 0.2875, 0.6517], ["Si", 0.8172, 0.483, 0.8039], ["O", 0.1083, 0.9972, 0.3269], ["O", 0.2368, 0.0102, 0.7839], ["O", 0.8522, 0.6569, 0.6923], ["O", 0.6225, 0.9921, 0.37], ["O", 0.1187, 0.103, 0.6447], ["O", 0.1125, 0.9746, 0.4231], ["O", 0.9091, 0.1041, 0.5988], ["O", 0.1528, 0.7885, 0.3311], ["Si", 0.8895, 0.0724, 0.7529], ["O", 0.4992, 0.787, 0.7363], ["Si", 0.8497, 0.4294, 0.3609], ["O", 0.3452, 0.1034, 0.3773], ["O", 0.4651, 0.3683, 0.3735], ["O", 0.3726, 0.0386, 0.6553], ["H", 0.334, 0.8535, 0.2098], ["H", 0.2777, 0.0351, 0.2558], ["H", 0.4323, 0.0898, 0.2447], ["H", 0.3644, 0.2565, 0.2346], ["H", 0.663, 0.73, 0.8956], ["H", 0.0384, 0.0611, 0.8681], ["H", 0.4934, 0.3043, 0.9315], ["H", 0.7599, 0.7495, 0.8528]]}, "definitions": "The barrier for holes is the channel's valence edge less the insulator's, and that for electrons is the insulator's conduction edge less the channel's. By our own rule, the glass's valence edge passes over one filled level for every 20 anions, which in oxides usually puts it 0.2 to 0.7 eV under the highest, and with nitrogen can put it further. Its conduction edge passes over up to as many empty levels that are spread over fewer than ten atoms.", "run_times": ["r²SCAN and HSE06 on the channel in our DFT code, 2 runs (3 to 12 atoms): 22 to 28 s each on 16 vCPUs (AMD EPYC, Intel Xeon).", "melt, quench and vibrations of the glass with PET-MAD, 6 runs (114 atoms): 2,569 to 2,647 s each on 4 vCPUs (AMD EPYC).", "r²SCAN relaxation of the glass in our DFT code, 6 runs (114 atoms): 123 to 323 s each on 16 vCPUs (AMD EPYC, Intel Xeon).", "levels of the glass in our DFT code, once with HSE06 and twice with dielectric-dependent PBE0, 6 runs (114 atoms): 223 to 369 s each on 16 vCPUs (AMD EPYC, Intel Xeon).", "melt and quench of the film with PET-MAD, 16 runs (135 atoms): 1,842 to 2,416 s each on 4 vCPUs (AMD EPYC).", "relaxation of the sheet on the film with PET-MAD and D3, 16 runs (171 atoms): 439 to 982 s each on 4 vCPUs (AMD EPYC).", "r²SCAN+rVV10 relaxation of the stack in our DFT code, 16 runs (171 atoms): 60 to 138 s each on 16 vCPUs (AMD EPYC, Intel Xeon)."]}